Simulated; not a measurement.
{"formula": "LiAg5Br6", "space_group": "P3m1", "property": "refractive index and optical absorption", "method": {"name": "r²SCAN+rVV10 by independent particles, moved to HSE06's gap, without excitons, local fields, phonons or spin–orbit coupling", "program": "dft", "known_error": "In our tests on 54 crystals with direct gaps over 1.2 eV, it missed the refractive index measured below the gap by 3% on average, while Abbe numbers were about a quarter too high, and absorption near the edge was often only half the measured."}, "notes": ["Local fields would lower the index and the absorption most for light polarised perpendicular to its layers. In our tests on four layered semiconductors, that index less the one within the layers was 0.2 to 0.6 too high, so a large birefringence may be half the real one, and a small one many times too small or of the wrong sign.", "The onsets share the error of HSE06's gap. In our tests on 80 compounds of Cu or Ag, HSE06 missed the measured gap by 0.35 eV on average, and was usually too narrow.", "The remaining notes are on the crystal's structure and ground state.", "r²SCAN+rVV10 puts Cu's and Ag's filled d levels too high, so such a compound's gap is typically 1 to 2 eV too narrow, and can close."], "values": {"refractive_index_at_long_wavelengths": 1.99, "electronic_permittivity": 3.96, "refractive_index_at_589_nm": 2.08, "refractive_index_at_589_nm_by_polarisation": {"across c": 2.06, "along c": 2.12}, "birefringence_at_long_wavelengths": 0.049, "birefringence_at_589_nm": 0.063, "abbe_number": null, "onset_of_direct_absorption_at_1_per_μm_eV": 2.74, "onset_above_band_gap_eV": 0.48, "onset_of_direct_absorption_at_10_per_μm_eV": 4.42, "direct_absorption_at_589_nm_per_μm": 0, "efficiency_of_an_ideal_solar_cell_0.5_μm_thick_by_direct_absorption_percent": 10.6}, "structure": {"cell": {"a": 4.354, "c": 19.787}, "sites": [["Li", "1a", 0, 0, 0], ["Ag", "1a", 0, 0, 0.3428], ["Ag", "1b", "1/3", "2/3", 0.1064], ["Ag", "1b", "1/3", "2/3", 0.4291], ["Ag", "1b", "1/3", "2/3", 0.765], ["Ag", "1c", "2/3", "1/3", 0.6787], ["Br", "1a", 0, 0, 0.1422], ["Br", "1a", 0, 0, 0.4827], ["Br", "1b", "1/3", "2/3", 0.2892], ["Br", "1b", "1/3", "2/3", 0.6253], ["Br", "1b", "1/3", "2/3", 0.9684], ["Br", "1c", "2/3", "1/3", 0.8187]], "relaxed_in": "r²SCAN+rVV10", "starting_structure": "a calculated one, made by putting other elements into a structure from the Materials Project or the Crystallography Open Database and relaxing it with the learned potential PET-OMat"}, "ground_state": {"method": "r²SCAN+rVV10", "program": "dft", "energy_above_hull_meV_per_atom": 79, "magnetic_order": "none"}, "notes_on_the_results": {"notes": ["Every transition is moved up by 0.91 eV, which makes the least direct gap 2.26 eV, as in HSE06. That is also its band gap.", "The transition across r²SCAN+rVV10's least direct gap, at Γ, is weak: its Kane energy 2|p|²/m is 0.40 eV, as a mean over polarisations (0.60 across c and 0.00 along c). That is summed over the 2 transitions within about 0.03 eV of the lowest. The first transition at that point whose mean Kane energy is 1 eV or more lies 0.49 eV higher.", "Direct absorption that is under 1 per μm, but can still matter in a thick piece, begins at the least direct gap of 2.26 eV.", "The polarisations' onsets lie close together: their spread, from where one reaches 1 per μm to where all do, is 0.03 eV.", "The mean index rises by 0.0854 from 656 to 486 nm, for an Abbe number of 12.7, which doesn't count, since the crystal absorbs at or near those wavelengths.", "Sunlight (AM1.5G) offers 9.6 mA/cm² above the band gap of 2.26 eV, of which a film 500 nm thick on a mirror, with no reflection at its front, absorbs 5.9. With only the radiative loss of a perfect absorber with that gap, a film's efficiency would be 10.6%.", "The remaining notes are on the crystal's structure and ground state.", "Started from a learned potential's guess instead, DFT relaxes the crystal into another form, with space group P3m1 and 28.81 Å³ per atom, which is 11 meV per atom lower, and which the energy above the hull doesn't count."]}, "run_times": {"this_property": ["HSE06 single point (12 atoms, 72 k-points): 38 s on 16 vCPUs (Intel Xeon).", "r²SCAN+rVV10 single point with independent-particle optics (12 atoms, 98 k-points, 129 bands, k·p interpolation between the k-points): 88 s on 4 vCPUs (Intel Xeon).", "r²SCAN+rVV10 single point with independent-particle optics (12 atoms, 98 k-points, 1 k-point for the optics, 19 empty bands): 64 s on 4 vCPUs (Intel Xeon).", "Together these used 20 vCPU-minutes."]}}